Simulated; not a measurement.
{"formula": "MgNi2Al", "space_group": "Fm-3m", "property": "Bader charges", "method": {"name": "r²SCAN, with Bader's analysis of the density", "program": "our DFT code", "known_error": "In our tests on over 100 crystals, our DFT code's and VASP's mean charges of an element differed by 0.01 e in the median, and by about 0.3 e at most, in perchlorates, where our DFT code's match a calculation with all the electrons."}, "notes": ["A Bader charge is not an oxidation state: in a salt it's usually smaller, and in an alloy it also counts how the atoms share the space.", "Our own script averages the atoms' charges, and gives any maximum of the density on a bond between two like atoms of a non-metal or metalloid to those atoms.", "Electrons between the atoms, as in an electride, count as an atom's unless the density has a maximum there."], "caution": "The crystal's structure or ground state is in some doubt; see the notes after the results.", "structure": {"cell": {"a": 5.855}, "sites": [["Mg", "4a", 0, 0, 0], ["Ni", "8c", 0.25, 0.25, 0.25], ["Al", "4b", 0.5, 0.5, 0.5]], "relaxed_in": "r²SCAN", "starting_structure": "a calculated one from the Alexandria database"}, "values": {"mean_charges_e": {"Mg": 1.59, "Ni": -1.53, "Al": 1.46}, "mean_basin_volumes_Å3": {"Mg": 4.9, "Ni": 18.6, "Al": 8.1}}, "ground_state": {"method": "r²SCAN", "program": "our DFT code", "energy_above_hull_meV_per_atom": 33, "magnetic_order": "none"}, "notes_on_the_results": {"notes": ["The remaining notes are on the crystal's structure and ground state.", "Another structure of this formula, one from Alexandria in space group P4/mmm, lies 18 meV per atom below the crystal."]}, "run_times": {"this_property": ["Our DFT code, r²SCAN single point with Bader charges (4 atoms, 16×16×16 k-mesh): 12 s on 4 vCPUs (Intel Xeon)."]}}